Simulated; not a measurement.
{"formula": "NaInSe2", "space_group": "R-3m", "property": "phonon spectrum", "method": {"name": "harmonic phonons by finite displacements in r²SCAN", "program": "The DFT code for the forces and phonopy 4.13 for the interpolation, with our own scripts for the force constants and sums", "known_error": "In our tests of r²SCAN on insulators without moments, the highest optical frequency at Γ, without any longitudinal shift, was typically 1.3% from the measured one (91 crystals) and the entropy at 298 K 1.2% (62), with nine in ten within about 6 and 4%, but one soft polar mode was 30% too low."}, "notes": ["The force constants are from frozen waves at 8 distinct wavevectors, on a superlattice that is at least 15 Å across.", "The LO–TO splitting is from Born charges and ε∞ found by perturbation theory with r²SCAN.", "The optical frequencies at Γ are without the shift of the longitudinal modes.", "The sums over the modes are given whether or not the crystal survives to each temperature, and leave out anharmonicity and thermal expansion.", "An instability between the calculated wavevectors could be missed, as could a weak one to a uniform strain.", "The Debye temperature is that of a Debye spectrum with the same mean frequency, and can lie far from the usual one, which rests on the sound waves.", "The dispersion's lines are in the reciprocal axes of the conventional cell, and run from Γ up to the wave that doubles the primitive cell. A point with * is interpolated, which is least sure for the lowest branches, and can make a real mode imaginary. At ζ = 0 the longitudinal modes have their shift for that direction.", "Wavevectors q are in the reciprocal axes of the conventional cell.", "The remaining notes are on the crystal's structure and ground state.", "The gap in r²SCAN is typically 20 to 30% too narrow, by our tests."], "values": {"has_imaginary_modes": false, "highest_frequency_cm-1": 224, "optical_frequencies_at_gamma_cm-1": [95, 95, 113, 113, 132, 132, 153, 173, 204], "highest_longitudinal_frequency_at_gamma_cm-1": 224, "frequencies_at_zone_boundary_cm-1": {"q = (0, 0, 3/2)": [36, 36, 60, 83, 83, 124, 124, 126, 126, 150, 217, 218], "q = (0, 1/2, 1)": [59, 63, 93, 97, 113, 118, 134, 150, 161, 168, 179, 193], "q = (1/2, 0, 1/2)": [68, 70, 86, 118, 123, 133, 133, 139, 153, 166, 178, 180]}, "dispersion_cm-1": {"(ζ, 0, 0)": {"ζ = 0": [0, 0, 0, 95, 95, 113, 115, 132, 153, 173, 204, 210], "ζ = 3/8*": [63, 67, 86, 104, 128, 132, 133, 139, 141, 171, 174, 194], "ζ = 3/4": [45, 50, 77, 97, 115, 128, 141, 145, 155, 168, 171, 182], "ζ = 9/8*": [40, 42, 58, 85, 107, 121, 122, 129, 145, 160, 198, 210], "ζ = 3/2": [59, 63, 93, 97, 113, 118, 134, 150, 161, 168, 179, 193]}, "(ζ, ζ, 0)": {"ζ = 0": [0, 0, 0, 95, 95, 113, 115, 132, 153, 173, 204, 210], "ζ = 1/6*": [52, 64, 91, 105, 108, 127, 134, 140, 157, 164, 174, 195], "ζ = 1/4": [63, 83, 95, 106, 126, 127, 143, 150, 153, 171, 173, 175], "ζ = 1/3*": [69, 93, 93, 114, 128, 135, 141, 150, 152, 163, 171, 175], "ζ = 1/2": [59, 63, 93, 97, 113, 118, 134, 150, 161, 168, 179, 193]}, "(0, 0, ζ)": {"ζ = 0": [0, 0, 0, 95, 95, 113, 113, 132, 132, 173, 200, 224], "ζ = 3/8*": [13, 13, 21, 93, 93, 115, 115, 131, 131, 169, 203, 223], "ζ = 3/4*": [24, 24, 40, 89, 89, 118, 118, 130, 130, 161, 208, 222], "ζ = 9/8*": [33, 33, 54, 84, 84, 122, 122, 128, 128, 154, 213, 220], "ζ = 3/2": [36, 36, 60, 83, 83, 124, 124, 126, 126, 150, 217, 218]}}, "density_of_states": {"bin_width_cm-1": 20, "percent_of_modes": [0, 1, 7, 9, 12, 12, 18, 17, 17, 5, 2, 0]}, "mean_frequency_cm-1": 126, "mean_frequency_by_element_cm-1": {"Na": 139, "In": 108, "Se": 129}, "debye_temperature_of_the_mean_frequency_K": 242, "widest_gap_cm-1": 0, "zero_point_energy_meV_per_atom": 23.5, "vibrational_free_energy_meV_per_atom": {"50 K": 23, "100 K": 17, "200 K": -7, "298 K": -42, "600 K": -196, "1000 K": -459}, "vibrational_entropy_J_per_K_mol_atoms": {"50 K": 5.0, "100 K": 15.2, "200 K": 30.0, "298 K": 39.5, "600 K": 56.6, "1000 K": 69.3}, "isochoric_heat_capacity_J_per_K_mol_atoms": {"50 K": 10.0, "100 K": 18.8, "200 K": 23.2, "298 K": 24.1, "600 K": 24.7, "1000 K": 24.9}, "isochoric_specific_heat_at_298_K_J_per_g_K": 0.326, "mean_on_site_force_constant_N_per_m": {"Na": 27, "In": 96, "Se": 85}, "rms_displacement_along_one_axis_at_298_K_Å": {"Na": 0.144, "In": 0.105, "Se": 0.101}, "rms_displacement_along_one_axis_at_0_K_Å": {"Na": 0.075, "In": 0.041, "Se": 0.044}, "rms_displacement_by_axis_at_298_K_Å": {"Na": {"c": 0.136, "perpendicular to c": 0.148}, "In": {"c": 0.12, "perpendicular to c": 0.096}, "Se": {"c": 0.103, "perpendicular to c": 0.1}}}, "structure": {"cell": {"a": 3.997, "c": 20.886}, "sites": [["Na", "3a", 0, 0, 0], ["In", "3b", 0, 0, 0.5], ["Se", "6c", 0, 0, 0.2405]], "relaxed_in": "r²SCAN", "starting_structure": "a measured one from the Crystallography Open Database"}, "ground_state": {"method": "r²SCAN", "program": "dft", "energy_above_hull_meV_per_atom": 0, "magnetic_order": "none"}, "notes_on_the_results": {"notes": ["The zone's boundary is listed only where a wave doubles the cell. The softest mode there has 52% of its kinetic energy on Se and 48% on In, and moves the atoms mostly perpendicular to c. In moves furthest.", "The spectrum has no gap wider than 6 cm⁻¹."]}, "run_times": {"this_property": ["r²SCAN single point, 19 runs: from 10 s (4 atoms, 256 k-points) to 32 s (8 atoms, 128 k-points) on 4 vCPUs (AMD EPYC), summing to 7.4 min.", "r²SCAN single point, 15 runs (16 atoms, 64 k-points): 13 to 19 s each on 16 vCPUs (AMD EPYC), summing to 4.1 min.", "r²SCAN DFPT permittivity and Born charges with their ground state (4 atoms, 196 k-points, further k-points of its own for the field's response): 41 s on 4 vCPUs (AMD EPYC).", "phonopy, phonon spectrum and thermal properties from given force constants (4 atoms): 3 s on 4 vCPUs (AMD EPYC).", "phonopy, phonon density of states from given force constants (4 atoms): 2 s on 4 vCPUs (AMD EPYC).", "phonopy, phonon dispersion from given force constants (4 atoms): 2 s on 4 vCPUs (AMD EPYC).", "Together these used 99 vCPU-minutes."]}}